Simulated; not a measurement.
{"formula": "Na8Bi2Te", "space_group": "Immm", "property": "electric field gradients and quadrupole couplings", "method": {"name": "r²SCAN+rVV10", "program": "dft", "known_error": "In our tests on 74 crystals, 83 quadrupole couplings of various elements lay typically 10% from the measured ones, and within 25% four times in five, though small ones can be far off."}, "notes": ["The gradients are for atoms at rest. Vzz is the tensor's principal value of largest size. A coupling is the size of eQVzz/h, for the isotope's tabulated quadrupole moment Q (Stone, IAEA, INDC(NDS)-0833, 2021, and for Bi arXiv:2503.19488). A site's number counts its element's sites in the structure's order. The gradients are calculated with harder PAW data than usual, which can change the gradients at elements other than Bi by about a tenth.", "Spin–orbit coupling is left out, which can move the gradients at and beside Bi and Te. In our tests it moved some heavy elements' by next to nothing, and Bi's in Bi₂Se₃ by over half.", "The remaining notes are on the crystal's structure and ground state.", "The ground state's two gaps alone don't show whether spin–orbit coupling has inverted the bands.", "Without spin–orbit coupling, the gap in r²SCAN+rVV10 of a compound of Pb, Bi or Po can be far wider than the real one, as it is in PbTe and Bi₂Te₃.", "With spin–orbit coupling a gap in r²SCAN+rVV10 is usually too narrow, unless the bands are inverted, so it needn't be nearer the real one than the gap without."], "structure": {"cell": {"a": 5.331, "b": 7.349, "c": 16.029}, "sites": [["Na", "4g", 0, 0.276, 0], ["Na", "4i", 0, 0, 0.1848], ["Na", "8l", 0, 0.2354, 0.3488], ["Bi", "4j", 0.5, 0, 0.3222], ["Te", "2b", 0, 0.5, 0.5]], "relaxed_in": "r²SCAN+rVV10", "starting_structure": "a calculated one from the Alexandria database"}, "values": {"sites": {"Na1": {"Vzz_1e21_V_per_m2": -0.8, "asymmetry": 0.14, "isotope": "23Na", "quadrupole_coupling_size_MHz": 2.01, "highest_NQR_line_MHz": 1.01}, "Na2": {"Vzz_1e21_V_per_m2": 0.46, "asymmetry": 0.23, "isotope": "23Na", "quadrupole_coupling_size_MHz": 1.15, "highest_NQR_line_MHz": 0.581}, "Na3": {"Vzz_1e21_V_per_m2": 0.4, "asymmetry": 0.71, "isotope": "23Na", "quadrupole_coupling_size_MHz": 1.02, "highest_NQR_line_MHz": 0.55}, "Bi": {"Vzz_1e21_V_per_m2": -11.5, "asymmetry": 0.35, "Vzz_axis": "along a", "isotope": "209Bi", "quadrupole_coupling_size_MHz": 118, "highest_NQR_line_MHz": 19.4}, "Te": {"Vzz_1e21_V_per_m2": 8.11, "asymmetry": 0.55}}}, "ground_state": {"method": "r²SCAN+rVV10", "program": "dft", "energy_above_hull_meV_per_atom": 17, "magnetic_order": "none"}, "notes_on_the_results": {"notes": ["By Löwdin's projections, Bi's p orbital along the axis of Vzz holds 1.60 electrons, and the two across it 1.58 each on average. These counts move charge from anions to cations, so they compare only between sites with like neighbours, and to about 0.03 electron. In our tests an imbalance of under 0.2 electron followed the gradient poorly."]}, "run_times": {"this_property": ["r²SCAN+rVV10 single point with electric field gradients (11 atoms, 135 k-points, 800 eV cutoff): 72 s on 4 vCPUs (Intel Xeon).", "r²SCAN+rVV10 single point (11 atoms, 135 k-points): 45 s on 4 vCPUs (Intel Xeon).", "Together these used 7.8 vCPU-minutes."]}}